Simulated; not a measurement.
{"formula": "Ag4AuTe5", "space_group": "I4/m", "property": "electric field gradients and quadrupole couplings", "method": {"name": "r²SCAN+rVV10", "program": "dft", "known_error": "These runs use's own PAW data, which differ from the ground state's."}, "notes": ["The gradients are for atoms at rest. Vzz is the tensor's principal value of largest size. A coupling is the size of eQVzz/h, for the isotope's tabulated quadrupole moment Q (Stone, IAEA, INDC(NDS)-0833, 2021). A site's number counts its element's sites in the structure's order.", "Spin–orbit coupling is left out, which can move the gradients at and beside Au and Te. In our tests it moved some heavy elements' by next to nothing, and Bi's in Bi₂Se₃ by over half."], "caution": "Some of these results are doubtful; see the notes after them.", "structure": {"cell": {"a": 9.161, "c": 5.782}, "sites": [["Ag", "8h", 0.2026, 0.3998, 0], ["Au", "2a", 0, 0, 0], ["Te", "2b", 0, 0, 0.5], ["Te", "8h", 0.0889, 0.7081, 0]], "relaxed_in": "r²SCAN+rVV10", "starting_structure": "a calculated one from the Alexandria database"}, "values": {"sites": {"Ag": {"Vzz_1e21_V_per_m2": 2.75, "asymmetry": 0.48}, "Au": {"Vzz_1e21_V_per_m2": 5.97, "asymmetry": 0.0, "Vzz_axis": "along c (towards a neighbouring Te)", "isotope": "197Au", "quadrupole_coupling_size_MHz": 79.0, "highest_NQR_line_MHz": 39.5}, "Te1": {"Vzz_1e21_V_per_m2": 21.6, "asymmetry": 0.0}, "Te2": {"Vzz_1e21_V_per_m2": 17.6, "asymmetry": 0.34}}}, "ground_state": {"method": "r²SCAN+rVV10", "program": "dft", "energy_above_hull_meV_per_atom": 48, "magnetic_order": "none"}, "notes_on_the_results": {"notes": ["By Löwdin's projections in the DFT code, Au's d orbitals hold 9.58 electrons, and dxy + dx²−y² − (dxz + dyz)/2 − dz² is −0.05, with z along the axis of Vzz. These counts move charge from anions to cations, so they compare only between sites with like neighbours, and to about 0.03 electron. A positive imbalance makes Vzz more positive, but uneven p orbitals, which aren't counted, often outweigh it.", "The gradient at Au is less sure than the known error says. Those of linear gold(I) were 11 to 38% too small, and those of square-planar gold(III) up to 1.9 mm/s off, most of all where the measured one is near zero.", "At Ag, Te1 and Te2, a coarser mesh of k-points may change the gradient by up to a quarter, or by 0.04 × 10²¹ V/m² where it is small."]}, "run_times": {"this_property": ["r²SCAN+rVV10 single point with electric field gradients (10 atoms, 2,048 k-points): 89 s on 16 vCPUs (Intel Xeon).", "r²SCAN+rVV10 single point with electric field gradients on a coarser k-mesh as a check (10 atoms, 768 k-points): 81 s on 4 vCPUs (Intel Xeon).", "r²SCAN+rVV10 single point (10 atoms, 360 k-points): 16 s on 16 vCPUs (AMD EPYC).", "Together these used 33 vCPU-minutes."]}}